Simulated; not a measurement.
{"formula": "Ba6RhP", "space_group": "R-3", "property": "Bader charges", "method": {"name": "r²SCAN, with Bader's analysis of the density", "program": "our DFT code", "known_error": "In our tests on over 100 crystals, our DFT code's and VASP's mean charges of an element differed by 0.01 e in the median, and by about 0.3 e at most, in perchlorates, where our DFT code's match a calculation with all the electrons."}, "notes": ["A Bader charge is not an oxidation state: in a salt it's usually smaller, and in an alloy it also counts how the atoms share the space.", "Our own script averages the atoms' charges, and gives any maximum of the density on a bond between two like atoms of a non-metal or metalloid to those atoms.", "Electrons between the atoms, as in an electride, count as an atom's unless the density has a maximum there."], "values": {"mean_charges_e": {"Ba": 0.75, "Rh": -2.38, "P": -1.98}, "mean_basin_volumes_Å3": {"Ba": 48.9, "Rh": 58.4, "P": 46.5}, "electrons_outside_the_atoms_per_formula_unit": 0.12}, "structure": {"cell": {"a": 7.879, "c": 22.463}, "sites": [["Ba", "18f", 0.0073, 0.3577, 0.7491], ["Rh", "3a", 0, 0, 0], ["P", "3b", 0, 0, 0.5]], "relaxed_in": "r²SCAN", "starting_structure": "a calculated one from the Alexandria database"}, "ground_state": {"method": "r²SCAN", "program": "our DFT code", "energy_above_hull_meV_per_atom": 89, "magnetic_order": "none"}, "notes_on_the_results": {"notes": ["The density has maxima away from the nuclei, whose 0.12 electrons per formula unit belong to no atom."]}, "run_times": {"this_property": ["Our DFT code, r²SCAN single point with Bader charges (8 atoms, 245 k-points): 43 s on 4 vCPUs (Intel Xeon)."]}}